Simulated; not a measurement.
{"formula": "BaO", "space_group": "Fm-3m", "property": "the optical frequencies, with the atoms that move in each", "method": {"name": "lattice dynamics at Γ, starting from the crystal as relaxed in rVV10", "program": "VASP 6.6.1", "run_in": "rVV10", "as_run": ["VASP calculated the vibrations at Γ from displacements in rVV10, for the relaxed crystal."], "in_general": "The harmonic frequencies at the zone centre of the primitive cell are calculated in the ground state's own method and magnetic order, for a metal or an insulator. They leave out the longitudinal shift, anharmonicity and the rest of the zone, so they can't show that a crystal is stable. Against 15 or more crystals' measurements, r²SCAN's and HSE06's highest frequency was typically 2 or 3% off, more if soft. Our DFT code gives the force constants, or VASP the forces on displaced atoms, from which our own scripts take them. The scripts impose the crystal's symmetry and the acoustic sum rule, and find the modes."}, "notes": ["VASP calculated the vibrations at Γ from displacements in rVV10, for the relaxed crystal."], "values": {"lowest_optical_vibration_at_Γ_in_cm⁻¹": 114, "highest_vibration_at_Γ_without_the_longitudinal_shift_in_cm⁻¹": 114}, "structure": {"cell": {"a": 5.577}, "sites": [["Ba", "4a", 0, 0, 0], ["O", "4b", 0.5, 0.5, 0.5]], "relaxed_in": "rVV10", "starting_structure": "a measured one from the Crystallography Open Database"}, "notes_on_the_results": {"notes": ["Optical vibrations at Γ in cm⁻¹: 114 (×3). Its kinetic energy is 90% O and 10% Ba. In a polar crystal these are the transverse frequencies.", "Each element's frequency in cm⁻¹, if one of its atoms moved in every primitive cell, all in step, with the other atoms held, as a root mean square over sites and directions: Ba 37 and O 108. That leaves out the forces between an atom and its own copies, the nearest 3.9 Å away, so an atom that moved alone could be far faster. The root mean square of all the frequencies at Γ, with the three acoustic ones as zero, is 81 cm⁻¹."]}, "run_times": {"this_calculation": ["VASP, rVV10 forces in one displaced cell for Γ phonons, 2 runs (2 atoms, 7×7×7 k-mesh): 21 to 26 s each on 16 vCPUs."]}}